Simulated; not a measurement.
{"formula": "CsRbIn2Br8", "space_group": "I-4", "property": "relaxed structure and formation energy", "method": {"name": "r²SCAN+rVV10", "program": "dft"}, "notes": ["A learned potential took the relaxation's first steps, and DFT finished it. No distortion of lower symmetry was looked for, except any that an order of spins or orbitals brings, so the crystal may be unstable against one.", "The hull is built from a list of measured and predicted phases of these elements, in the same method. Most of those were relaxed by a learned potential and then loosely by DFT, which in a few left the potential's cell as it was.", "A label such as In1 counts that element's sites, in the structure's order.", "The formation energy is relative to bcc Cs, bcc Rb, fcc In and solid Br₂.", "Our list of phases has no other structure of this formula, so none was compared.", "The gap of a halide in r²SCAN+rVV10 is typically 25 to 35% too narrow, by our tests."], "values": {"formation_energy_eV_per_atom": -1.356, "energy_above_hull_meV_per_atom": 37, "cohesive_energy_eV_per_atom": 2.92, "band_gap_eV": 3.39, "gap_is_direct": true, "least_direct_gap_eV": 3.39, "density_g_per_cm3": 3.93, "volume_Å3_per_atom": 38.3, "magnetic_order": "none", "dimensions_of_bonding": 3, "is_polar": false, "nearest_neighbours_Å": {"In–Br": 2.52, "Rb–Br": 3.49, "Cs–Br": 3.57}, "neighbours": {"Cs": "8 Br (4 at 3.57 and 4 at 3.60 Å) [CsBr₈ triangular dodecahedron]", "Rb": "8 Br (4 at 3.49 and 4 at 3.52 Å) [RbBr₈ triangular dodecahedron]", "In1": "4 Br at 2.53 Å [InBr₄ tetrahedron]", "In2": "4 Br at 2.52 Å [InBr₄ tetrahedron, angles 107 to 114°]", "Br1": "1 In at 2.53 Å, 1 Rb at 3.52 Å and 1 Cs at 3.57 Å", "Br2": "1 In at 2.52 Å, 1 Rb at 3.49 Å and 1 Cs at 3.60 Å"}, "lowest_mixture_of_other_formulas": [{"formula": "Cs3In2Br9", "space_group": "P6_3/mmc", "share_of_atoms": 0.389, "formation_energy_eV_per_atom": -1.537, "structure_is_from": "Alexandria"}, {"formula": "Rb3In2Br9", "space_group": "P6_3/mmc", "share_of_atoms": 0.389, "formation_energy_eV_per_atom": -1.471, "structure_is_from": "Alexandria"}, {"formula": "InBr3", "space_group": "C2/m", "share_of_atoms": 0.222, "formation_energy_eV_per_atom": -1.007, "structure_is_from": "the Materials Project"}], "energy_above_that_mixture_meV_per_atom": 37}, "structure": {"cell": {"a": 7.43, "c": 16.651}, "sites": [["Cs", "2a", 0, 0, 0], ["Rb", "2c", 0, 0.5, 0.25], ["In", "2b", 0, 0, 0.5], ["In", "2d", 0, 0.5, 0.75], ["Br", "8g", 0.1468, 0.2379, 0.4136], ["Br", "8g", 0.1583, 0.7366, 0.8328]], "relaxed_in": "r²SCAN+rVV10", "before_relaxation": {"source": "a calculated one from the Alexandria database", "space_group": "I-4", "cell": {"a": 7.581, "c": 17.964}, "sites": [["Cs", "2a", 0, 0, 0], ["Rb", "2c", 0, 0.5, 0.25], ["In", "2b", 0, 0, 0.5], ["In", "2d", 0, 0.5, 0.75], ["Br", "8g", 0.1331, 0.2431, 0.4193], ["Br", "8g", 0.1439, 0.742, 0.828]]}}, "notes_on_the_results": {"notes": ["No moments survive from a start with parallel spins.", "The band gap is direct, at Γ."], "on_the_method": {"known_error": "On compounds with a large volume per atom in our tests, it missed measured formation enthalpies by 0.06 eV per atom and volumes by 1.7% on average. Its competing phases and elements may have used any of our builds. Put on one zero, their energies agreed within 0.13 meV per atom in nine of ten, but about one magnetic run in fifty ended in another state."}}, "run_times": {"relaxation_and_ground_state": ["The learned potential PET-MAD, first guess at the structure, which DFT may not use (12 atoms): 16 s on 4 vCPUs (AMD EPYC).", "r²SCAN+rVV10 single point (12 atoms, 3×3×3 k-mesh, spin-polarised): 25 s on 4 vCPUs (Intel Xeon).", "r²SCAN+rVV10 relaxation, 2 runs (12 atoms): 7 s (3×3×3 k-mesh, 6 steps) and 11 s (75 k-points, 2 steps) on 16 vCPUs.", "r²SCAN+rVV10 single point with band energies (12 atoms, 3×3×3 k-mesh, bands at 24 k-points): 10 s on 16 vCPUs (Intel Xeon).", "r²SCAN+rVV10 single point with band energies (12 atoms, 3×3×3 k-mesh, bands at 3 k-points): 16 s on 4 vCPUs (Intel Xeon).", "Together these used 11 vCPU-minutes."]}}